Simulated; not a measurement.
{"formula": "Co7Ga", "space_group": "Fm-3m", "property": "Bader charges", "method": {"name": "r²SCAN, with Bader's analysis of the density", "program": "our DFT code", "known_error": "In our tests on over 100 crystals, our DFT code's and VASP's mean charges of an element differed by 0.01 e in the median, and by about 0.3 e at most, in perchlorates, where our DFT code's match a calculation with all the electrons."}, "notes": ["A Bader charge is not an oxidation state: in a salt it's usually smaller, and in an alloy it also counts how the atoms share the space.", "Our own script averages the atoms' charges, and gives any maximum of the density on a bond between two like atoms of a non-metal or metalloid to those atoms.", "Electrons between the atoms, as in an electride, count as an atom's unless the density has a maximum there.", "The remaining notes are on the crystal's structure and ground state.", "r²SCAN puts the magnetic metals Cr, Fe and Co too low in energy beside many of their compounds, so one that has been made can seem unstable, most of all where that element is among its competing phases.", "r²SCAN can give a metal moments that are too large, or that the real one lacks, and can choose the wrong order."], "values": {"mean_charges_e": {"Co": -0.04, "Ga": 0.25}, "mean_basin_volumes_Å3": {"Co": 11.2, "Ga": 11.3}}, "structure": {"cell": {"a": 7.099}, "sites": [["Co", "4a", 0, 0, 0], ["Co", "24d", 0, 0.25, 0.25], ["Ga", "4b", 0.5, 0.5, 0.5]], "relaxed_in": "r²SCAN", "starting_structure": "a guess, made by putting other elements into a known structure and scaling its cell"}, "ground_state": {"method": "r²SCAN", "program": "our DFT code", "energy_above_hull_meV_per_atom": 50, "magnetic_order": "ferromagnetic"}, "run_times": {"this_property": ["Our DFT code, r²SCAN single point with Bader charges (8 atoms, 1,024 k-points, spin-polarised): 31 s on 4 vCPUs (AMD EPYC)."]}}